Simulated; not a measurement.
{"formula": "NaCrHfS4", "space_group": "P2/m", "property": "electric field gradients and quadrupole couplings", "method": {"name": "r²SCAN", "program": "dft", "known_error": "In our tests on 74 crystals, none a known magnet or with a U, 83 quadrupole couplings lay typically 10% from the measured ones, but small ones can be far off, and in four salts with nearly degenerate d orbitals Fe's Mössbauer splittings were mostly 1.6 to 3 times too large."}, "notes": ["The gradients are for atoms at rest. Vzz is the tensor's principal value of largest size. A coupling is the size of eQVzz/h, for the isotope's tabulated quadrupole moment Q (Stone, IAEA, INDC(NDS)-0833, 2021). A site's number counts its element's sites in the structure's order.", "Spin–orbit coupling is left out, which can move the gradients at and beside Hf. In our tests it moved some heavy elements' by next to nothing, and Bi's in Bi₂Se₃ by over half.", "The gradients are those of the magnetic state, whose order, uneven filling of the orbitals or slight distortion can give a site a gradient or an asymmetry that the structure's symmetry forbids. Where it makes a site's atoms differ, the largest is given. An NQR line leaves out the hyperfine field of that order, which would split it.", "The remaining notes are on the crystal's structure and ground state.", "r²SCAN can choose the wrong magnetic order, or give one to a crystal that really has none."], "caution": "Some of these results are doubtful; see the notes after them.", "structure": {"cell": {"a": 6.137, "b": 3.608, "c": 6.851, "beta": 91.13}, "sites": [["Na", "1a", 0, 0, 0], ["Cr", "1c", 0, 0, 0.5], ["Hf", "1h", 0.5, 0.5, 0.5], ["S", "2m", 0.3298, 0, 0.707], ["S", "2n", 0.1486, 0.5, 0.2997]], "relaxed_in": "r²SCAN", "starting_structure": "a calculated one, made by putting other elements into a structure from the Materials Project or the Crystallography Open Database and relaxing it with the learned potential PET-OMat"}, "values": {"sites": {"Na": {"Vzz_1e21_V_per_m2": -0.57, "asymmetry": 0.28, "Vzz_axis": "along c", "isotope": "23Na", "quadrupole_coupling_size_MHz": 1.44, "highest_NQR_line_MHz": 0.729}, "Cr": {"Vzz_1e21_V_per_m2": 1.25, "asymmetry": 0.92, "isotope": "53Cr", "quadrupole_coupling_size_MHz": 4.54, "highest_NQR_line_MHz": 2.57}, "Hf": {"Vzz_1e21_V_per_m2": -2.87, "asymmetry": 0.46, "isotope": "177Hf", "quadrupole_coupling_size_MHz": 234, "highest_NQR_line_MHz": 49.0}, "S1": {"Vzz_1e21_V_per_m2": 4.28, "asymmetry": 0.12, "isotope": "33S", "quadrupole_coupling_size_MHz": 7.18, "highest_NQR_line_MHz": 3.6}, "S2": {"Vzz_1e21_V_per_m2": -4.3, "asymmetry": 0.63, "isotope": "33S", "quadrupole_coupling_size_MHz": 7.21, "highest_NQR_line_MHz": 3.84}}}, "ground_state": {"method": "r²SCAN", "program": "dft", "energy_above_hull_meV_per_atom": 0, "magnetic_order": "antiferromagnetic"}, "notes_on_the_results": {"notes": ["Where the asymmetry is near 1, Vzz's sign and axis say little.", "The remaining notes are on the crystal's structure and ground state.", "Without a U, the gap in r²SCAN of a compound with moments on an open d shell can be several times too narrow."]}, "run_times": {"this_property": ["r²SCAN single point with electric field gradients (14 atoms, 120 k-points, spin-polarised): 28 s on 16 vCPUs (Intel Xeon)."]}}